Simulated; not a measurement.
{"formula": "Y2PtIn8", "space_group": "P4/mmm", "property": "plasma frequency and Fermi velocity", "method": {"name": "r²SCAN", "program": "The DFT code and BoltzTraP2 26.3.1", "known_error": "In our tests on 28 metals, its plasma frequencies missed the measured ones by 13% in the median and were mostly too high, most of all in the magnets Fe and FeSn, at 1.7 and 2.6 times the measured."}, "notes": ["BoltzTraP2 interpolated the bands from 1320 irreducible k-points. The sums over the Fermi surface are at 300 K, without spin–orbit coupling. The plasma frequency is Drude's, unscreened. All electrons are taken to have one mean free path λ, which isn't calculated. Correlations that make electrons heavier are left out."], "structure": {"cell": {"a": 4.665, "c": 12.025}, "sites": [["Y", "2g", 0, 0, 0.3119], ["Pt", "1a", 0, 0, 0], ["In", "2e", 0, 0.5, 0.5], ["In", "2h", 0.5, 0.5, 0.3086], ["In", "4i", 0, 0.5, 0.1261]], "relaxed_in": "r²SCAN", "starting_structure": "a calculated one, made by putting other elements into a structure from the Materials Project or the Crystallography Open Database and relaxing it with the learned potential PET-OMat"}, "values": {"plasma_frequency_eV": 4.8, "rms_fermi_velocity_1e5_m_per_s": 7.61, "resistivity_times_mean_free_path_1e-16_ohm_m2": 17.3, "lowest_plasma_frequency_eV": 3.48, "highest_plasma_frequency_eV": 5.34, "resistivity_times_mean_free_path_along_best_axis_1e-16_ohm_m2": 14.3, "resistivity_times_mean_free_path_along_worst_axis_1e-16_ohm_m2": 29.3}, "ground_state": {"method": "r²SCAN", "program": "dft", "energy_above_hull_meV_per_atom": 11, "magnetic_order": "none"}, "notes_on_the_results": {"notes": ["The plasma frequency is 5.34 eV in the ab plane and 3.48 along c, with a root mean square of 4.80. On their own k-mesh, these sums have 0.36 states per eV and atom at the Fermi level.", "The resistivity times λ is 14.3 × 10⁻¹⁶ Ω m² in the ab plane and 29.3 along c, with a harmonic mean of 17.3."]}, "run_times": {"this_property": ["r²SCAN single point with band energies (11 atoms, 196 k-points, bands at 40 k-points): 17 s on 4 vCPUs (AMD EPYC).", "r²SCAN single point with band energies, 8 runs (11 atoms, 196 k-points): from 11 s (bands at 92 k-points) to 56 s (bands at 1,320 k-points) on 16 vCPUs (AMD EPYC), summing to 2.9 min.", "BoltzTraP2, band interpolation and Boltzmann transport, 5 runs (11 atoms): from 5 s (6 bands, 92 irreducible k-points) to 18 s (6 bands, 1,320 irreducible k-points) on 4 vCPUs (AMD EPYC), summing to 42 s.", "Together these used 50 vCPU-minutes."]}}